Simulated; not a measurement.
{"formula": "Ag8Zn2Ga", "space_group": "C2/m", "property": "electric field gradients and quadrupole couplings", "method": {"name": "r²SCAN", "program": "dft", "known_error": "In our tests on 74 crystals, 83 quadrupole couplings of various elements lay typically 10% from the measured ones, and within 25% four times in five, though small ones can be far off."}, "notes": ["The gradients are for atoms at rest. Vzz is the tensor's principal value of largest size. A coupling is the size of eQVzz/h, for the isotope's tabulated quadrupole moment Q (Stone, IAEA, INDC(NDS)-0833, 2021). A site's number counts its element's sites in the structure's order."], "caution": "Some of these results are doubtful; see the notes after them.", "values": {"sites": {"Ag1": {"Vzz_1e21_V_per_m2": 2.07, "asymmetry": 0.97}, "Ag2": {"Vzz_1e21_V_per_m2": -1.24, "asymmetry": 0.52}, "Ag3": {"Vzz_1e21_V_per_m2": -3.31, "asymmetry": 0.73}, "Ag4": {"Vzz_1e21_V_per_m2": 1.49, "asymmetry": 0.79}, "Zn": {"Vzz_1e21_V_per_m2": -1.02, "asymmetry": 0.53, "isotope": "67Zn", "quadrupole_coupling_size_MHz": 3.0, "highest_NQR_line_MHz": 0.857}, "Ga": {"Vzz_1e21_V_per_m2": -1.59, "asymmetry": 0.27, "Vzz_axis": "at 12° to its shortest bond (to Ag)", "isotope": "69Ga", "quadrupole_coupling_size_MHz": 6.57, "highest_NQR_line_MHz": 3.32}}}, "structure": {"cell": {"a": 14.319, "b": 4.133, "c": 6.453, "beta": 107.52}, "sites": [["Ag", "4i", 0.097, 0, 0.4556], ["Ag", "4i", 0.18, 0, 0.9212], ["Ag", "4i", 0.3563, 0, 0.8005], ["Ag", "4i", 0.4542, 0, 0.2704], ["Zn", "4i", 0.2778, 0, 0.3585], ["Ga", "2a", 0, 0, 0]], "relaxed_in": "r²SCAN", "starting_structure": "a calculated one from the Alexandria database"}, "ground_state": {"method": "r²SCAN", "program": "dft", "energy_above_hull_meV_per_atom": 22, "magnetic_order": "none"}, "notes_on_the_results": {"notes": ["At Ga, a coarser mesh of k-points changes the gradient by 10%.", "By Löwdin's projections, Ga's p orbital along the axis of Vzz holds 0.97 electrons, and the two across it 0.91 each on average. These counts move charge from anions to cations, so they compare only between sites with like neighbours, and to about 0.03 electron. In our tests an imbalance of under 0.2 electron followed the gradient poorly.", "At Ag1, Ag2, Ag3, Ag4 and Zn, a coarser mesh of k-points may change the gradient by up to a quarter, or by 0.04 × 10²¹ V/m² where it is small.", "Where the asymmetry is near 1, Vzz's sign and axis say little."]}, "run_times": {"this_property": ["r²SCAN single point with electric field gradients, 2 runs (11 atoms): 13 s (540 k-points) and 33 s (1,152 k-points) on 16 vCPUs (AMD EPYC).", "r²SCAN single point (11 atoms, 512 k-points): 19 s on 16 vCPUs (AMD EPYC).", "Together these used 17 vCPU-minutes."]}}